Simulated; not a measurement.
{"formula": "MnPd2Au", "space_group": "P4/mmm", "property": "phonon-limited electrical resistivity", "method": {"name": "Harmonic phonons and their coupling to each spin's electrons by linear response in PBEsol, without spin–orbit coupling, and then the Boltzmann equation with the spins held in the ground state's order, whose result our own script scales to the converged plasma energies", "program": "dft", "known_error": "It leaves out magnons and disorder of the spins, and in our tests it gave 0.24 to 0.79 times the measured resistivities of seven magnets that are ordered at 300 K, and Fe's current a polarisation of 21%, against 77% measured in a film (arXiv:2412.20531)."}, "notes": ["Its metals are perfectly ordered here, and a real alloy of them may not be. The resistivity is the ordered model's. Scattering by disorder is left out, and can far outweigh the phonons', so the disordered alloy's may be many times higher.", "The mesh of phonons stands for a supercell 12 Å wide.", "The resistivity that is given without an axis is the inverse of the conductivity's mean over directions, any mean free path is a mean too, and each plasma energy a root mean square.", "The current is shared between the spins by Ziman's formula, as if only phonons scattered, and no collision flipped a spin.", "Magnons and disorder of the spins are left out. They add to the resistivity and mix the two spins' currents, the more so the nearer the ordering temperature is, which isn't calculated here. Spin–orbit coupling, which mixes the spins, is left out too, and may matter with Au.", "A magnet's phonons are interpolated plainly, with no correction from the mesh for the Fermi surface, which can put λ a fifth or more off.", "These numbers are for spins that are held in order, which can itself make directions differ. If the real crystal orders only below 300 K, or not at all, then at 300 K its current isn't polarised, and any disordered moments may scatter more than the phonons do.", "It's in PBEsol since we don't run r²SCAN's linear response on magnets.", "The remaining notes are on the crystal's structure and ground state.", "r²SCAN can give a metal moments that are too large, or that the real one lacks, and can choose the wrong order."], "caution": "Some of these results are doubtful; see the notes after them.", "structure": {"cell": {"a": 4.009, "c": 3.852}, "sites": [["Mn", "1a", 0, 0, 0], ["Pd", "2e", 0, 0.5, 0.5], ["Au", "1c", 0.5, 0.5, 0]], "relaxed_in": "r²SCAN", "starting_structure": "a calculated one from the Alexandria database"}, "values": {"resistivity_300K_microohm_cm": 3.7, "resistivity_by_axis_300K_microohm_cm": {"a": 3.7, "c": 3.6}, "current_weighted_mean_free_path_300K_nm": 47, "currents_spin_polarisation_towards_the_majority_percent": 63, "largest_size_of_that_polarisation_along_any_direction_percent": 64, "carriers_by_spin": {"majority": {"plasma_energy_eV": 4.6, "states_at_fermi_level_per_eV_per_atom": 0.2, "electron_phonon_coupling_lambda": 0.11, "transport_electron_phonon_coupling": 0.09}, "minority": {"plasma_energy_eV": 2.3, "states_at_fermi_level_per_eV_per_atom": 0.12, "electron_phonon_coupling_lambda": 0.1, "transport_electron_phonon_coupling": 0.1}}}, "ground_state": {"method": "r²SCAN", "program": "dft", "energy_above_hull_meV_per_atom": 0, "magnetic_order": "ferromagnetic"}, "notes_on_the_results": {"notes": ["The values aren't for the structure given, but for the one to which it relaxes again in PBEsol, where its volume is 3.7% smaller. The moments within its atoms' spheres are 6% below the ground state's, and its net moment is 4.34 μB per formula unit, against the ground state's 4.57.", "Any mean free path isn't scaled to the converged plasma energies, and its convergence wasn't checked. With an eighth of the points on the mesh for the Fermi surface, the resistivity differs by up to 4%. For any spin that carries much of the current, the full mesh's density of states is within 3% of the converged one. The phonons' own mesh wasn't refined. The phonons were calculated directly at none of the wavevectors that would double the primitive cell, so an instability there could be missed."]}, "run_times": {"this_property": ["PBEsol single point (4 atoms, 128 k-points, spin-polarised): 4 s on 4 vCPUs (AMD EPYC).", "PBEsol relaxation (4 atoms, 588 k-points, spin-polarised, 5 steps): 13 s on 4 vCPUs (Intel Xeon).", "PBEsol relaxation (4 atoms, 3,528 k-points, spin-polarised, 5 steps): 19 s on 16 vCPUs (Intel Xeon).", "PBEsol DFPT electron–phonon coupling with its ground state and Boltzmann resistivity (4 atoms, 9×9×9 k-mesh, 3×3×3 q-mesh, 22×22×22 fine k- and q-mesh, spin-polarised): 6.6 min on 60 vCPUs (Intel Xeon).", "Together these used 6.7 vCPU-hours."]}}